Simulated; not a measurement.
{"formula": "Cr2O5", "space_group": "Cmcm", "property": "orbital make-up of the electronic states", "method": {"name": "r²SCAN+U+rVV10 (U = 1 eV on Cr), with Löwdin's projections of the states", "program": "our DFT code", "known_error": "In our tests on eleven compounds of Cr to Ni, VASP's U, which acts on other orbitals than our DFT code's, gave the d states 1 to 9 points more of the valence edge, in one made the lowest empty state another band's, and moved the d states' centre up by up to 0.4 eV and the anion's p down by up to 0.6 in the five where those were compared, while another choice of orbitals often changes a share by 10 to 60% of itself."}, "notes": ["Our DFT code projects the states on free atoms' orbitals, made orthogonal by Löwdin's method, and our own script averages over energy, so counts and shares are approximate.", "A shell's centre is the mean energy of the middle 80% of its filled states, over all its element's atoms, and its marks are the means around their 10% and 90% points. Its count includes its share of the bonds, so a formally empty shell has one too.", "What a shell has below the lowest energy that is counted, as in the 2s bands of N, O and F, is left out, so its count can be short.", "Energies are from the valence-band top, and states are counted down to −12 eV. A shell may have gaps between its marks, so its centre is a mean and needn't be a level. Weight in a distant band can pull a mark far out, and the centre too.", "The U lowers the filled states of the shell that it acts on and raises the empty ones, so these figures depend on its size.", "The shares of the highest filled and the lowest empty state are means over any states that are degenerate with them. Those within 0.3 eV can differ, since a flatter band nearby can outweigh that state.", "The rest of the states lies in shells that aren't named, such as most elements' outer s, or in no orbital, as between the atoms. Most metals' empty p shells aren't projected on, so their neighbours' counts and shares take in part of that weight.", "The remaining notes are on the crystal's structure and ground state.", "In our tests on oxides, the gap in r²SCAN with a U missed measured ones by 0.5 eV on average, and was about as often too wide as too narrow.", "r²SCAN+U+rVV10 can choose the wrong magnetic order, or give one to a crystal that really has none."], "caution": "The crystal's structure or ground state is in some doubt; see the notes after the results.", "values": {"filled_shells": {"Cr 3d": {"electrons_per_atom": 3.9, "centre_eV": -4.05, "lower_mark_eV": -5.8, "upper_mark_eV": -0.5}, "O 2p": {"electrons_per_atom": 4.6, "centre_eV": -3.54, "lower_mark_eV": -5.6, "upper_mark_eV": -1.5}}, "shares_within_0.3_eV_of_the_valence_band_top_percent": {"Cr 3d": 54, "O 2p": 43, "the rest": 3}, "shares_within_0.3_eV_of_the_conduction_band_bottom_percent": {"Cr 3d": 58, "O 2p": 34, "the rest": 7}, "shares_of_the_highest_filled_state_percent": {"Cr 3d": 50, "O 2p": 46, "the rest": 4}, "shares_of_the_lowest_empty_state_percent": {"Cr 3d": 57, "O 2p": 33, "the rest": 9}}, "structure": {"cell": {"a": 3.578, "b": 9.992, "c": 10.812}, "sites": [["Cr", "8f", 0, 0.2014, 0.1006], ["O", "4c", 0, 0.2732, 0.25], ["O", "8f", 0, 0.048, 0.1157], ["O", "8f", 0, 0.2506, 0.5692]], "relaxed_in": "r²SCAN+U+rVV10 (U = 1 eV on Cr)", "starting_structure": "a calculated one from the Alexandria database"}, "ground_state": {"method": "r²SCAN+U+rVV10", "program": "our DFT code", "energy_above_hull_meV_per_atom": 142, "magnetic_order": "antiferromagnetic"}, "notes_on_the_results": {"notes": ["The remaining notes are on the crystal's structure and ground state.", "The crystal's relaxation moved far from the starting structure.", "Another structure of this formula, one from the Materials Project in space group Pmmn, lies 30 meV per atom below the crystal.", "The electrons with a U may settle in several states, and this is the lowest that a search found in this cell."]}, "run_times": {"this_property": ["Our DFT code, r²SCAN+U+rVV10 single point with density of states (14 atoms, 192 k-points, 1,445-point k-mesh for the density of states, spin-polarised): 58 s on 16 vCPUs (AMD EPYC)."]}}